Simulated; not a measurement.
{"step": "Si–N + H₂ → Si–H + H–N", "site": "one of the stack's own Si–N bonds", "place": "0.8 Å into the 4H-SiC from interface 1, 4H-SiC(11-20) under nitrided SiO₂", "stack": "nitrided SiO₂ on 4H-SiC(11-20)", "series": ["the reactions of one bond (at Si145–N150, one of the stack's own Si–N bonds) in a stack of nitrided SiO₂ on 4H-SiC(11-20), by the reagent", "the step X–Y + H₂ → X–H + H–Y (X and Y are the bond's own atoms), at the bonds of one interface in a stack of nitrided SiO₂ on 4H-SiC(11-20), at interface 1, 4H-SiC(11-20) under nitrided SiO₂"], "model": "The clean cell has 251 atoms and is 10.7 × 10.1 Å in the plane. It repeats 15 Å of 4H-SiC and 12 Å of amorphous SiO₂, with no vacuum. In the plane the 4H-SiC has r²SCAN's lattice constant (a = 3.078 Å). The film is one small, fully bonded network of about 2.3 g/cm³, which stands in for the glass. Each face has seven Si–O and one C–Si bonds to the film, with six threefold N atoms in place of C. The cell is one of 48 networks that were annealed by switching bonds under a model of springs, with four H atoms on chosen sorts of site. The learned potential PET-MAD relaxed the lowest, and r²SCAN chose among eight for a low energy, a clean gap, a small field in the channel and a usual density. The cell was aged until 47 anneals and pushes with PET-MAD proposed nothing that r²SCAN put 0.01 eV lower. r²SCAN then relaxed its atoms and its period. A real interface has many local structures, and this is only one.", "method": "Plane-wave PAW DFT in our DFT code, with waves that fade out about a cutoff of 510 eV and end at 561, the one k-point (¼, ¼, ¼) and 0.01 eV of Gaussian smearing. A model of springs sketched routes for this step, with its possible partners and the sides from which they meet. PET-MAD and another learned potential followed those, and proposed 2 routes. The meta-GGA r²SCAN took a single point at each one's top, and relaxed the ends of the lowest 1, with all atoms free in a fixed lattice. It ran a climbing-image nudged elastic band of five inner images on 1 of them. The screened hybrid HSE06 then relaxed that route's ends and band again. The values in the double range-separated hybrid HISS are single points on HSE06's structures. The values in r²SCAN+rVV10 and the GGA RPBE are single points on r²SCAN's structures. The periodic images of each stage's fitted dipole are removed by this study's own model of layered dielectrics. Every functional's start, top and end were solved with a search for lower electronic states. This is one step at one site of one model, and another mechanism can be lower. The energies have no vibrations, tunnelling or temperature.", "known_errors": "Against 10 measured activation energies of H₂'s reaction with dangling bonds and of the H's loss, with zero-point terms, HSE06 was 0.35 eV off on average (16% of their size). That missed our marks, but beat predicting no change between like cases. The others' mean misses were: HISS 0.36 eV (17%), r²SCAN 0.39 eV (18%). At the Si and Ge of a channel, its barriers counted from H₂ in the gas were on average 0.33 eV too low (21%), and its energies to free an H atom 0.48 eV too high (18%). Some of the measured barriers count from H₂ dissolved in the oxide, which could move that first error by 0.1 eV (6%) either way. Those are all in Si, SiGe, SiC or SiO₂, and no other material's, passivant's or step's energy was checked. In 162 cases drawn at random, a wider search from another seed found a top over 0.1 eV lower in r²SCAN for 11, by up to 1.05 eV (65% of its barrier). In 124 cases, VASP's r²SCAN barrier on the same structures differed by 0.01 eV on average (0.9%).", "conventions": "The reaction energy is the end's less the start's. Each is this route's own local minimum, with the reactants or the products side by side, and their lowest form can lie well under it. Atoms keep their numbers in the clean stack, but for added ones and the site's own H, which follow those, and z runs across the layers. Each near atom is given in one periodic image, so a bond may cross the cell's edge. An IAO charge is an atom's charge in our DFT code's intrinsic atomic orbitals.", "bonds_in_HSE06": {"broken": ["Si145–N150", "H252–H253"], "formed": ["Si145–H252", "N150–H253"]}, "barrier_eV": {"HSE06": 2.03, "HISS": 2.14, "r²SCAN": 2.07, "r²SCAN+rVV10": 2.08, "RPBE": 2.08}, "reverse_barrier_eV": {"HSE06": 0.99, "HISS": 1.17, "r²SCAN": 0.92, "r²SCAN+rVV10": 0.92, "RPBE": 0.76}, "reaction_energy_eV": {"HSE06": 1.04, "HISS": 0.97, "r²SCAN": 1.15, "r²SCAN+rVV10": 1.16, "RPBE": 1.31}, "eV over the neutral site alone and H₂ in the gas": {"start": {"HSE06": 0.3, "HISS": 0.26, "r²SCAN": 0.21, "r²SCAN+rVV10": 0.1, "RPBE": 0.56}, "top": {"HSE06": 2.33, "HISS": 2.39, "r²SCAN": 2.28, "r²SCAN+rVV10": 2.17, "RPBE": 2.64}, "end": {"HSE06": 1.34, "HISS": 1.23, "r²SCAN": 1.36, "r²SCAN+rVV10": 1.26, "RPBE": 1.87}}, "agreement_of_the_functionals": {"spread_of_the_barrier": "0.11 eV, or 5% of HSE06's barrier", "all_give_the_reaction_energy_one_sign": true}, "paths": {"HSE06": {"distance_along_it_angstrom": [0.0, 1.18, 2.55, 3.72, 4.98, 5.73, 6.5], "uncorrected_energy_eV": [0.0, 0.14, 0.49, 0.87, 2.03, 1.19, 1.04], "lengths_angstrom": {"Si145–N150": [1.77, 1.77, 1.78, 1.8, 2.02, 2.24, 2.52], "Si145–H252": [3.25, 3.06, 2.74, 2.14, 1.61, 1.46, 1.44], "N150–H253": [4.52, 3.95, 3.0, 2.2, 1.29, 1.02, 1.01], "H252–H253": [0.74, 0.74, 0.73, 0.74, 1.0, 1.67, 1.8]}}, "r²SCAN": {"distance_along_it_angstrom": [0.0, 0.97, 2.09, 3.03, 3.99, 5.03, 6.34], "uncorrected_energy_eV": [0.0, 0.1, 0.37, 0.64, 1.04, 2.07, 1.15], "lengths_angstrom": {"Si145–N150": [1.78, 1.77, 1.78, 1.78, 1.81, 2.04, 2.51], "Si145–H252": [3.24, 3.08, 2.9, 2.53, 2.04, 1.61, 1.44], "N150–H253": [4.53, 4.06, 3.33, 2.68, 2.06, 1.29, 1.02], "H252–H253": [0.74, 0.74, 0.73, 0.73, 0.74, 1.0, 1.81]}}}, "hydrogen's_vibrations_in_r²SCAN": {"moving_atoms_with_all_others_held": ["H252", "H253"], "harmonic_modes_per_cm": {"start": [227, 302, 361, 508, 603, 4462], "top": ["1217i", 881, 1378, 1466, 1763, 1967], "end": [716, 760, 1140, 1223, 2451, 3375], "H₂ in the gas": [4437]}, "zero_point_energy_to_add_eV": {"barrier": {"H": 0.062, "D": 0.044}, "top_over_H₂_in_the_gas": {"H": 0.19, "D": 0.13}, "reverse_barrier": {"H": -0.137, "D": -0.097}, "reaction_energy": {"H": 0.198, "D": 0.14}}}, "rates": {"about": "Estimates as (kT/h) exp(−barrier/kT), with any zero-point term above, and with no entropy or tunnelling. They are for atoms that already lie as at that end, so the supply of a reactant isn't in them. A barrier under 0.15 eV has none, nor has a path with no top between its ends, or an end that is held or that lies over a dip. The isotope ratio is from the harmonic partition functions of the modes above. An error of 0.1 eV is a factor of 18 at 125 °C, and of 6 at 400 °C.", "forward at 125 °C": {"log10_per_second": {"HSE06": -13.6, "HISS": -15.0, "r²SCAN": -14.1, "r²SCAN+rVV10": -14.2, "RPBE": -14.2}, "spread_in_decades": 1.4, "rate_over_that_with_D_for_every_moving_H": 1.3}, "forward at 400 °C": {"log10_per_second": {"HSE06": -2.5, "HISS": -3.3, "r²SCAN": -2.8, "r²SCAN+rVV10": -2.9, "RPBE": -2.9}, "spread_in_decades": 0.8, "rate_over_that_with_D_for_every_moving_H": 1.7}, "reverse at 125 °C": {"log10_per_second": {"HSE06": 2.1, "HISS": -0.2, "r²SCAN": 3.0, "r²SCAN+rVV10": 3.0, "RPBE": 5.0}, "spread_in_decades": 5.2, "rate_over_that_with_D_for_every_moving_H": 3.7}, "reverse at 400 °C": {"log10_per_second": {"HSE06": 6.8, "HISS": 5.4, "r²SCAN": 7.3, "r²SCAN+rVV10": 7.3, "RPBE": 8.5}, "spread_in_decades": 3.1, "rate_over_that_with_D_for_every_moving_H": 2.4}}, "electrons_in_HSE06": {"gap of 4H-SiC, eV": 3.13, "start": {"iao_charges": {"H252": -0.01, "H253": 0.01, "Si145": 1.47, "N150": -1.07}}, "top": {"iao_charges": {"H252": -0.14, "H253": 0.24, "Si145": 1.36, "N150": -1.04}}, "end": {"iao_charges": {"H252": -0.16, "H253": 0.3, "Si145": 1.25, "N150": -1.0}}}, "ends_in_HSE06": {"start": [{"atom": "H252", "bonds_angstrom": {"H253": 0.74}}, {"atom": "H253", "bonds_angstrom": {"H252": 0.74}}, {"atom": "Si145", "bonds_angstrom": {"O214": 1.642, "N146": 1.748, "N150": 1.773, "C130": 1.869}, "bond_angles_degrees": [104.2, 105.0, 105.5, 109.7, 111.3, 121.1]}, {"atom": "N150", "bonds_angstrom": {"Si149": 1.763, "Si131": 1.771, "Si145": 1.773}, "bond_angles_degrees": [112.9, 113.1, 119.2]}], "end": [{"atom": "H252", "bonds_angstrom": {"Si145": 1.437}}, {"atom": "H253", "bonds_angstrom": {"N150": 1.014}}, {"atom": "Si145", "bonds_angstrom": {"H252": 1.437, "O214": 1.631, "N146": 1.75, "C130": 1.966}, "bond_angles_degrees": [88.4, 105.1, 105.7, 106.3, 112.5, 137.3]}, {"atom": "N150", "bonds_angstrom": {"H253": 1.014, "Si131": 1.711, "Si149": 1.719}, "bond_angles_degrees": [107.7, 110.3, 126.1]}]}, "near_atoms_in_HSE06_angstrom": {"start": {"H253": [-2.09, 1.94, 1.98], "H252": [-2.24, 2.31, 1.36], "N150": [0.11, -0.57, -1.07], "Si145": [-1.5, 0.17, -0.98], "O251": [0.77, -0.49, 1.75], "O222": [0.78, 2.15, 0.55], "Si149": [0.26, -2.32, -0.91], "N146": [-1.37, 1.91, -1.15], "Si131": [1.1, 0.1, -2.38], "O215": [-0.23, -2.65, 0.63], "O214": [-2.48, -0.07, 0.32], "Si170": [-0.04, -1.85, 2.04], "Si153": [0.2, 2.63, -0.89], "Si169": [2.35, -0.12, 1.85], "O243": [3.08, -0.23, 0.43], "C130": [-2.46, -0.57, -2.41], "O227": [-1.47, -1.6, 2.72], "O205": [0.05, 2.2, 3.12], "N156": [1.84, -3.05, -1.13], "C138": [2.88, -0.53, -2.36], "C136": [-0.72, -3.05, -2.33], "C118": [0.23, -0.53, -3.94], "Si113": [-1.55, 0.08, -3.95], "Si133": [-2.38, 2.6, -2.41], "Si174": [-4.07, 0.3, 0.53], "O246": [-4.41, 1.91, 0.35], "O241": [-2.93, 0.86, 3.98], "Si165": [-0.63, 3.37, 4.0], "O247": [-1.41, 4.33, 2.96], "O230": [-2.93, 4.74, 0.72], "Si186": [-2.84, 4.82, 2.36]}, "top, those over 0.1 Å from the start": {"H253": [0.0, 0.0, 0.0], "H252": [-0.68, 0.48, 0.56], "N150": [0.22, -0.61, -1.11], "Si145": [-1.56, 0.27, -0.76], "O251": [0.84, -0.54, 1.8], "O222": [0.88, 2.19, 0.5], "O214": [-2.71, -0.03, 0.38], "C130": [-2.43, -0.53, -2.31], "Si174": [-4.26, 0.34, 0.57], "O246": [-4.54, 1.95, 0.41], "O241": [-3.02, 0.85, 3.92], "O247": [-1.43, 4.22, 2.89]}, "end, those over 0.1 Å from the start": {"H253": [0.84, -0.32, -0.3], "H252": [-0.76, 0.05, 0.43], "N150": [0.5, -0.71, -1.17], "Si145": [-1.72, 0.35, -0.6], "O222": [0.84, 2.09, 0.49], "Si149": [0.38, -2.42, -0.95], "N146": [-1.42, 2.01, -1.07], "Si131": [1.2, 0.09, -2.5], "O214": [-2.89, 0.22, 0.52], "C130": [-2.41, -0.52, -2.22], "O205": [0.01, 2.1, 3.03], "N156": [1.93, -3.14, -1.15], "C138": [2.95, -0.53, -2.46], "Si113": [-1.54, 0.1, -3.85], "Si174": [-4.45, 0.42, 0.64], "O246": [-4.75, 2.02, 0.48], "O241": [-3.1, 0.86, 3.91], "Si165": [-0.66, 3.25, 3.94], "O247": [-1.45, 4.2, 2.9]}}, "run_times": ["r²SCAN relaxation in our DFT code (251 atoms): 35 s on 16 vCPUs (AMD EPYC).", "r²SCAN single point with a search for lower states in our DFT code (251 atoms): 76 s on 16 vCPUs (AMD EPYC).", "sketches of the reaction's routes from a model of springs: 4 s on 2 vCPUs (AMD EPYC).", "searches for saddles and their ends with a learned potential, and not DFT (253 atoms): 25 s on one shared H100.", "r²SCAN single point in our DFT code, 2 runs (253 atoms): 63 to 64 s each on 16 vCPUs (AMD EPYC 9755, Intel Xeon).", "r²SCAN relaxation of a reaction's end in our DFT code, 2 runs (253 atoms): 74 to 335 s each on 16 vCPUs (Intel Xeon).", "search of the reaction's routes with the learned potential PET-MAD (253 atoms): 1,196 s on 16 vCPUs (AMD EPYC).", "r²SCAN elastic band in our DFT code (253 atoms): 509 s on 16 vCPUs (AMD EPYC).", "r²SCAN single point with a search for lower states in our DFT code, 3 runs (253 atoms): 10 to 12 s each on one H100.", "HSE06 relaxation in our DFT code (251 atoms): 246 s on 16 vCPUs (AMD EPYC).", "HSE06 single point with a search for lower states in our DFT code (251 atoms): 25 s on one H200.", "HSE06 relaxation of a reaction's end in our DFT code, 2 runs (253 atoms): 14 to 16 s each on one H100.", "HSE06 elastic band in our DFT code (253 atoms): 81 s on one H100.", "HSE06 single point with a search for lower states in our DFT code, 3 runs (253 atoms): 27 to 30 s each on one H100.", "HISS single point with a search for lower states in our DFT code, 3 runs (253 atoms): 41 to 59 s each on one H100.", "HISS single point with a search for lower states in our DFT code (251 atoms): 45 s on one H200.", "RPBE single point with a search for lower states in our DFT code, 3 runs (253 atoms): 9 to 10 s each on one H100.", "RPBE single point with a search for lower states in our DFT code (251 atoms): 72 s on 16 vCPUs (AMD EPYC).", "r²SCAN+rVV10 single point with a search for lower states in our DFT code, 3 runs (253 atoms): 10 to 14 s each on one H100.", "r²SCAN+rVV10 single point with a search for lower states in our DFT code (251 atoms): 129 s on 16 vCPUs (AMD EPYC).", "r²SCAN displacements of hydrogen in our DFT code, 3 runs (253 atoms): 201 to 407 s each on 16 vCPUs (AMD EPYC, Intel Xeon)."]}